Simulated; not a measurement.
{"formula": "PrAgPb", "space_group": "P6_3mc", "property": "Seebeck coefficient against doping and temperature", "of": {"carriers": "electrons"}, "method": {"name": "Boltzmann equation at a constant relaxation time, on HSE06's bands without spin–orbit coupling, as our own script fitted them to its levels and r²SCAN's", "program": "Our DFT code and BoltzTraP2 26.3.1", "known_error": "In our tests on five undoped semimetals at 300 K, it had the wrong sign in two, and missed the measured coefficients by 8 to 79 μV/K, while it gave another, Fe₂VAl, a false gap of about 1 eV. In later tests with our DFT code on ScAs and WSi₂, whose bands overlap by over 1 eV, it had the right signs, and missed their small coefficients by up to 7 μV/K. Our only test on a doped crystal whose bands overlap by over 0.1 eV in r²SCAN was Cu₃SbSe₄, which is really a semiconductor, and there it missed measured coefficients by up to 370 μV/K. Those tests were with spin–orbit coupling."}, "notes": ["BoltzTraP2 interpolated the bands from 660 k-points that symmetry leaves distinct, and misses further points near the edges by about 3 meV.", "Each mass is that of one parabolic band with as many electrons and the same conductivity or Seebeck coefficient. Those are of the electrons alone, and count the undoped crystal's own among them.", "The values without an axis are for grains of all orientations side by side.", "While one sign of carrier conducts, the coefficient depends on how the relaxation time changes with energy, and not on its length. The second set of values has scattering in proportion to the density of states, which in doped crystals missed measurements by more, nearly always falling short, and sometimes had the wrong sign. Among undoped semimetals it had the measured sign in CoSi, NbP, NbAs, TaAs and ScAs, but on r²SCAN's bands not in Fe₂VAl.", "Doping only moves the Fermi level in the static crystal's bands, which is crude at 10²¹ per cm³. Phonon drag and polarons are left out, and whether the crystal can be so doped or so heated isn't calculated.", "The remaining notes are on the crystal's structure and ground state.", "Pr is calculated as trivalent, with its 4f electrons held in the core, so their moment and levels are left out. Its PAW file is pslibrary's, regenerated with an added f projector that was set by agreement with VASP.", "The ground state's values with spin–orbit coupling are our DFT code's without it, plus the changes that VASP finds in r²SCAN, since our DFT code can't add it with our PAW files that hold 4f electrons in the core."], "caution": "Some of these results are doubtful; see the notes after them.", "values": {"net_doping_per_cm3": [1e+18, 1e+19, 1e+20, 1e+21], "seebeck_coefficient_microvolt_per_K": {"300 K": [-16, -16, -17, -19], "600 K": [-25, -25, -28, -34], "900 K": [-28, -29, -32, -44]}, "seebeck_coefficient_with_scattering_by_density_of_states_microvolt_per_K": {"300 K": [31, 31, 25, 19], "600 K": [65, 65, 63, 34], "900 K": [60, 60, 64, 56]}, "seebeck_coefficient_by_axis_microvolt_per_K": {"a": {"300 K": [-14, -14, -14, -13], "600 K": [-20, -20, -22, -23], "900 K": [-22, -22, -24, -29]}, "c": {"300 K": [-29, -30, -32, -40], "600 K": [-50, -51, -57, -69], "900 K": [-58, -59, -68, -89]}}, "conductivity_over_relaxation_time_1e18_per_ohm_m_s": {"300 K": [56, 56, 59, 83], "600 K": [56, 57, 59, 81], "900 K": [58, 58, 60, 80]}, "conductivity_over_relaxation_time_by_axis_1e18_per_ohm_m_s": {"a": {"300 K": [71, 71, 74, 96], "600 K": [71, 71, 73, 93], "900 K": [72, 72, 74, 91]}, "c": {"300 K": [26, 27, 29, 57], "600 K": [28, 28, 30, 57], "900 K": [31, 31, 33, 58]}}, "undoped_seebeck_coefficient_microvolt_per_K": {"300 K": -16, "600 K": -25, "900 K": -28}, "undoped_seebeck_coefficient_with_scattering_by_density_of_states_microvolt_per_K": {"300 K": 31, "600 K": 65, "900 K": 60}, "undoped_seebeck_coefficient_by_axis_microvolt_per_K": {"a": {"300 K": -14, "600 K": -20, "900 K": -22}, "c": {"300 K": -29, "600 K": -50, "900 K": -58}}, "undoped_conductivity_over_relaxation_time_1e18_per_ohm_m_s": {"300 K": 56, "600 K": 56, "900 K": 58}, "undoped_conductivity_over_relaxation_time_by_axis_1e18_per_ohm_m_s": {"a": {"300 K": 71, "600 K": 71, "900 K": 72}, "c": {"300 K": 26, "600 K": 28, "900 K": 31}}, "undoped_carriers_of_each_sign_per_cm3": {"300 K": 2.4e+20, "600 K": 2.6e+20, "900 K": 3.1e+20}, "fermi_level_above_the_conduction_band_bottom_eV": {"300 K": [0.11, 0.11, 0.13, 0.27], "600 K": [0.09, 0.09, 0.11, 0.25], "900 K": [0.06, 0.06, 0.09, 0.23]}, "conductivity_mass_in_electron_masses": {"300 K": [0.39, 0.39, 0.41, 0.59], "600 K": [0.45, 0.45, 0.47, 0.62], "900 K": [0.52, 0.52, 0.54, 0.66]}, "seebeck_mass_in_electron_masses": {"300 K": [1.1, 1.1, 1.1, 1.4], "600 K": [1.2, 1.2, 1.2, 1.3], "900 K": [1.2, 1.2, 1.2, 1.3]}, "highest_power_factor_over_relaxation_time_1e10_W_per_m_K2_s": {"300 K": 3.0, "600 K": 9.4, "900 K": 15}, "doping_at_that_power_factor_per_cm3": {"300 K": 1e+21, "600 K": 1e+21, "900 K": 1e+21}, "seebeck_coefficient_at_that_power_factor_microvolt_per_K": {"300 K": -19, "600 K": -34, "900 K": -44}, "overlap_of_these_bands_eV": 0.76}, "structure": {"cell": {"a": 4.874, "c": 7.8}, "sites": [["Pr", "2a", 0, 0, 0], ["Ag", "2b", "1/3", "2/3", 0.1923], ["Pb", "2b", "1/3", "2/3", 0.7813]], "relaxed_in": "r²SCAN", "starting_structure": "a calculated one from the Materials Project"}, "ground_state": {"method": "r²SCAN", "program": "our DFT code", "energy_above_hull_meV_per_atom": 0, "magnetic_order_without_4f_moments": "none"}, "notes_on_the_results": {"notes": ["The bands are r²SCAN's, corrected by a fit to HSE06's own levels at 97 k-points. Near the edges the fit misses a point that is left out of it by about 19 meV, on average.", "The bands have an overlap of 0.76 eV, against an overlap of 0.69 eV in r²SCAN. A narrow gap or an overlap can change much with the method, and these results with it. The 4f electrons of Pr are held in the core. That leaves out their moments, which would scatter the carriers, and their levels, which may lie in the gap and trap them.", "Within 0.3 eV of their bottom, the conduction bands have minima at M (3 valleys). Valleys with a barrier of under 15 meV between them count as one.", "These bands leave out spin–orbit coupling, which our DFT code can't give with the PAW files that we made to hold 4f in the core. It would change the coefficient wherever it splits or moves a band's edge. In VASP's r²SCAN, the bands have an overlap of 0.71 eV with it, and an overlap of 0.68 eV without.", "If the real crystal has a gap, even HSE06 may leave it too narrow or closed, since the structure was relaxed without one, which can move the bonds that set it.", "The undoped crystal's own electrons and holes change the coefficient by 10 μV/K or more up to 10²¹ per cm³ at 300 K, up to 10²¹ at 600 K and up to 10²¹ at 900 K, and the second set's often at heavier doping and lower temperature too. Those values hang on the overlap, and on giving electrons and holes the same relaxation time.", "The undoped values hang on the overlap, and the coefficient above all on the assumption that electrons and holes have the same relaxation time. At 300, 600 and 900 K the two sets disagree even in its sign, so the bands alone don't settle it.", "The highest power factor is sought among the dopings of 10¹⁷ to 10²¹ per cm³ that give the coefficient the carriers' own sign, and leave the Fermi level within 0.5 eV of the overlap. At 300, 600 and 900 K it is still rising at one of those limits. At 300, 600 and 900 K its coefficient is under 100 μV/K in size, so the carriers' own conduction of heat would leave a poor thermoelectric.", "The remaining notes are on the crystal's structure and ground state.", "Learned potentials relaxed some other structures of this formula and put them higher, and DFT didn't calculate them, so one may still be lower."]}, "run_times": {"this_property": ["Our DFT code, r²SCAN single point with band energies, 6 runs (6 atoms, 486 k-points): from 9 s (bands at 4 k-points) to 30 s (bands at 175 k-points) on 4 vCPUs (AMD EPYC), summing to 89 s.", "Our DFT code, r²SCAN single point with band energies, 2 runs (6 atoms, 486 k-points): 9 s (bands at 246 k-points) and 14 s (bands at 241 k-points) on 16 vCPUs (AMD EPYC).", "Gaussian-process model of a hybrid's correction to the bands, 5 runs: 1 to 3 s each on 4 vCPUs (AMD EPYC), summing to 11 s.", "Our DFT code, HSE06 single point with band energies, 4 runs (6 atoms, 75 k-points, light settings): from 2.5 min (bands at 20 k-points) to 3.6 min (bands at 27 k-points) on 16 vCPUs (AMD EPYC), summing to 12 min.", "BoltzTraP2, band interpolation and Boltzmann transport (6 atoms, 11 bands, 660 irreducible k-points): 34 s on 4 vCPUs (AMD EPYC).", "BoltzTraP2, band interpolation and search for valleys (6 atoms, 11 bands, 660 irreducible k-points): 27 s on 4 vCPUs (AMD EPYC).", "Together these used 3.4 vCPU-hours."]}}